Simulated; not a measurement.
{"formula": "NaLiPbSe2", "space_group": "C2/m", "property": "refractive index and optical absorption", "method": {"name": "r²SCAN+rVV10 by independent particles, moved to HSE06's gap, without excitons, local fields, phonons or spin–orbit coupling", "program": "dft", "known_error": "In our tests on 54 crystals with direct gaps over 1.2 eV, it missed the refractive index measured below the gap by 3% on average, while Abbe numbers were about a quarter too high, and absorption near the edge was often only half the measured."}, "notes": ["Local fields would lower the index and the absorption most for light polarised perpendicular to its layers. In our tests on four layered semiconductors, that index less the one within the layers was 0.2 to 0.6 too high, so a large birefringence may be half the real one, and a small one many times too small or of the wrong sign. If p, d or f levels of Pb form a band edge, spin–orbit coupling mixes them, which can shrink the spread between polarisations.", "The onsets share the error of HSE06's gap. In our tests on 56 compounds of Tl, Pb or Bi, HSE06 without spin–orbit coupling missed the measured gap by 0.5 eV on average, and was usually too wide.", "Coordinates of k are in the reciprocal axes of the conventional cell.", "The remaining notes are on the crystal's structure and ground state.", "Without spin–orbit coupling, the gap in r²SCAN+rVV10 of a compound of Pb, Bi or Po can be far wider than the real one, as it is in PbTe and Bi₂Te₃.", "With spin–orbit coupling a gap in r²SCAN+rVV10 is usually too narrow, so it needn't be nearer the real one than the gap without."], "caution": "Some of these results are doubtful; see the notes after them.", "structure": {"cell": {"a": 15.11, "b": 4.216, "c": 8.007, "beta": 98.96}, "sites": [["Na", "4i", 0.2164, 0, 0.3037], ["Li", "4i", 0.1889, 0, 0.917], ["Pb", "4i", 0.4715, 0, 0.273], ["Se", "4i", 0.135, 0, 0.603], ["Se", "4i", 0.3612, 0, 0.9516]], "relaxed_in": "r²SCAN+rVV10", "starting_structure": "a calculated one from the Alexandria database"}, "values": {"refractive_index_at_long_wavelengths": 2.58, "electronic_permittivity": 6.64, "refractive_index_at_589_nm": 2.9, "refractive_index_at_589_nm_by_polarisation": {"along b": 2.75, "at 46° from a": 2.95, "at 38° from c": 3.0}, "birefringence_at_long_wavelengths": 0.161, "birefringence_at_589_nm": 0.248, "abbe_number": null, "onset_of_direct_absorption_at_1_per_μm_eV": 2.32, "onset_above_band_gap_eV": 0.24, "onset_of_direct_absorption_at_10_per_μm_eV": 2.84, "direct_absorption_at_589_nm_per_μm": 0, "efficiency_of_an_ideal_solar_cell_0.5_μm_thick_by_direct_absorption_percent": 14.4}, "ground_state": {"method": "r²SCAN+rVV10", "program": "dft", "energy_above_hull_meV_per_atom": 74, "magnetic_order": "none"}, "notes_on_the_results": {"notes": ["Every transition is moved up by 0.27 eV, which makes the least direct gap 2.20 eV, as in HSE06. The band gap in HSE06 is 2.08 eV, and without phonons nothing is absorbed between the two.", "The transition across r²SCAN+rVV10's least direct gap, at the zone-boundary point k = (1, 0, 0), is allowed: its Kane energy 2|p|²/m is 1.41 eV, as a mean over polarisations.", "Some polarisation reaches 1 per μm at 2.23 eV, and at 2.58 eV all of them do, a spread of 0.36 eV. The first polarisation lies perpendicular to the bc plane and the last along b, 90° apart.", "Up to 9 eV, the mean ε₂, smoothed by 0.1 eV, has peaks of 12 at 4.6 eV and 5.0 at 7.8 eV.", "The mean index rises by 0.3778 from 656 to 486 nm, for an Abbe number of 5.0, which doesn't count, since the crystal absorbs at or near those wavelengths.", "Sunlight (AM1.5G) offers 12.8 mA/cm² above the band gap of 2.08 eV, of which a film 500 nm thick on a mirror, with no reflection at its front, absorbs 8.8 by direct transitions. With only the radiative loss of a perfect absorber with that gap, a film's efficiency would be 14.4%.", "Spin–orbit coupling, which is left out, narrows the least direct gap by 0.22 eV, and may move the onsets by as much. The absorption at 589 nm could then be much stronger."]}, "run_times": {"this_property": ["HSE06 single point with band energies (10 atoms, 36 k-points, bands at 8 k-points): 25 s on 16 vCPUs (Intel Xeon).", "r²SCAN+rVV10 single point with independent-particle optics (10 atoms, 80 k-points, 105 bands, k·p interpolation between the k-points): 1.9 min on 4 vCPUs (Intel Xeon).", "r²SCAN+rVV10 single point with independent-particle optics (10 atoms, 80 k-points, 1 k-point for the optics, 18 empty bands): 46 s on 4 vCPUs (Intel Xeon).", "Together these used 17 vCPU-minutes."]}}